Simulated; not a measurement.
{"formula": "PbMgTeO6", "space_group": "P-31c", "property": "band gap", "method": {"name": "HSE06, without phonons or spin–orbit coupling, but for the values that name the coupling", "program": "dft", "known_error": "In our tests on 150 semiconductors to which it gave 1 to 4 eV, HSE06 missed the measured gap by 0.3 eV on average, and was up to about 1 eV too narrow in ionic ones."}, "notes": ["The change that spin–orbit coupling makes to the gap is from HSE06 made self-consistent with it."], "structure": {"cell": {"a": 5.185, "c": 9.111}, "sites": [["Pb", "2b", 0, 0, 0], ["Mg", "2c", "1/3", "2/3", 0.25], ["Te", "2d", "2/3", "1/3", 0.25], ["O", "12i", 0.0178, 0.3624, 0.6335]], "relaxed_in": "r²SCAN", "starting_structure": "a calculated one from the Alexandria database"}, "values": {"band_gap_eV": 1.67, "gap_type": "indirect", "valence_top_at": "M", "conduction_bottom_at": "Γ", "least_direct_gap_eV": 1.82, "least_direct_gap_at": "Γ", "band_gap_with_spin_orbit_eV": 1.7, "least_direct_gap_with_spin_orbit_eV": 1.85}, "ground_state": {"method": "r²SCAN", "program": "dft", "energy_above_hull_meV_per_atom": 13, "band_gap_eV": 0.7, "band_gap_with_spin_orbit_eV": 0.72, "magnetic_order": "none"}, "notes_on_the_results": {"notes": ["The coupling changes the ground state's gap by at most a third, and on average narrows its direct gaps by under a third of the least one, so the bands are taken not to be inverted by it."]}, "run_times": {"this_property": ["HSE06 single point with band energies (18 atoms, 75 k-points, bands at 3 k-points): 52 s on 16 vCPUs (Intel Xeon).", "HSE06+SOC single point with band energies (18 atoms, 75 k-points, bands at 1 k-point): 2.5 min on 32 vCPUs (Intel Xeon).", "Together these used 93 vCPU-minutes."]}}